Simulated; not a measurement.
{"formula": "LaTaO4", "space_group": "C2/c", "property": "Bader charges", "method": {"name": "r²SCAN, with Bader's analysis of the density", "program": "our DFT code", "known_error": "In our tests on over 100 crystals, our DFT code's and VASP's mean charges of an element differed by 0.01 e in the median, and by about 0.3 e at most, in perchlorates, where our DFT code's match a calculation with all the electrons."}, "notes": ["Sites are numbered by element in the order of the structure's list, and are given only where an element's atoms differ by 0.05 e or more.", "A Bader charge is not an oxidation state: in a salt it's usually smaller, and in an alloy it also counts how the atoms share the space.", "Our own script averages the atoms' charges, and gives any maximum of the density on a bond between two like atoms of a non-metal or metalloid to those atoms.", "The values leave out spin–orbit coupling.", "The remaining notes are on the crystal's structure and ground state.", "In a wide-gap oxide of Ti, V, Nb, Ta, Mo or W, the gap in r²SCAN is typically 0 to 15% below the measured edge of absorption, by our tests."], "values": {"mean_charges_e": {"La": 2.24, "Ta": 2.93, "O": -1.29}, "charges_of_unlike_sites_e": {"O1": -1.26, "O2": -1.33}, "mean_basin_volumes_Å3": {"La": 17.7, "Ta": 9.8, "O": 13.9}}, "structure": {"cell": {"a": 7.251, "b": 11.479, "c": 5.153, "beta": 129.34}, "sites": [["La", "4e", 0, 0.1328, 0.25], ["Ta", "4e", 0, 0.5969, 0.25], ["O", "8f", 0.1483, 0.2967, 0.6623], ["O", "8f", 0.2299, 0.4683, 0.196]], "relaxed_in": "r²SCAN", "starting_structure": "a calculated one from the Alexandria database"}, "ground_state": {"method": "r²SCAN", "program": "our DFT code", "energy_above_hull_meV_per_atom": 0, "magnetic_order": "none"}, "run_times": {"this_property": ["Our DFT code, r²SCAN single point with Bader charges (12 atoms, 224 k-points): 19 s on 4 vCPUs (AMD EPYC)."]}}